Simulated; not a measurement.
{"formula": "NbMnGaC", "space_group": "P-3m1", "property": "magnetic ground state among collinear orders", "method": {"name": "r²SCAN", "program": "dft", "known_error": "On metals of V to Ni other than oxides and halides in our tests, it told rightly whether a magnet has a net moment or is an antiferromagnet in 82 of 96, made strong magnets' net moments 14% too large on average, and gave moments to 13 of 22 that have no magnetic order. Its competing phases and elements may have used any of our builds. Put on one zero, their energies agreed within 0.13 meV per atom in nine of ten, but about one magnetic run in fifty ended in another state."}, "notes": ["The moments are spins alone, and a site's is that within a sphere whose radius is about 0.4 of its atom's shortest bond.", "A label such as C2 counts that element's sites, in the structure's order.", "Moments that are too large can reverse the polarisation's sign, as they do in iron.", "In our tests r²SCAN made most magnetic metals' net moments too large, a few by over half. A weak moment can be several times too large, and even a large one may not be real."], "caution": "Some of these results are doubtful; see the notes after them.", "values": {"magnetic_order": "ferromagnetic", "kind_of_order_is_decided_in_this_method": true, "net_moment_μB_per_formula_unit": 2.47, "magnetisation_T": 0.55, "site_moments_μB": {"Mn": 2.48, "Ga": -0.06, "C2": -0.32}, "spin_polarisation_at_fermi_level_percent": -33, "list_of_orders": [{"order": "spins opposed in none of the Mn–Mn pairs at 2.65 Å, none at 4.03 Å and all at 11.16 Å", "energy_meV_per_magnetic_atom": -0.4}, {"order": "parallel spins", "energy_meV_per_magnetic_atom": 0}, {"order": "spins opposed in all of the Mn–Mn pairs at 2.65 Å, all at 4.03 Å and none at 11.16 Å", "energy_meV_per_magnetic_atom": 60}, {"order": "spins opposed in all of the Mn–Mn pairs at 2.65 Å, all at 4.03 Å and all at 11.16 Å", "energy_meV_per_magnetic_atom": 65}]}, "structure": {"cell": {"a": 3.04, "c": 13.009}, "sites": [["Nb", "2d", "1/3", "2/3", 0.0974], ["Mn", "2d", "1/3", "2/3", 0.4235], ["Ga", "2d", "1/3", "2/3", 0.7327], ["C", "1a", 0, 0, 0], ["C", "1b", 0, 0, 0.5]], "relaxed_in": "r²SCAN", "starting_structure": "a calculated one from the Open Quantum Materials Database"}, "ground_state": {"method": "r²SCAN", "program": "dft", "energy_above_hull_meV_per_atom": 85}, "notes_on_the_results": {"notes": ["By their coarse meshes of k-points, the list's energies can be several meV off.", "The polarisation is averaged over about 0.1 eV, and is negative since it favours the minority spin.", "This is the lowest state found from 17 collinear starts. The list's distances and energies, per Mn, are from rougher runs with fewer k-points, on the structure relaxed from parallel spins. With the full k-points, and relaxed only where that promised a gain, the best other state lies 4.9 meV per Mn higher. The list leaves out further states, from +117 up."]}}